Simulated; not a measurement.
{"step": "Ni(tmeda)Cl2* → NiCl2* + tmeda*", "abbreviations": {"tmeda": "tetramethylethylenediamine, C6H16N2"}, "face": "NiSi(010)", "about": "Part of a network of reactions for the thermal atomic layer deposition of NiSi on itself. The slab was cut from the crystal at rev-vdW-DF2's lattice (a = 5.156, b = 3.364, c = 5.600 Å), and is 6.7 Å thick, with its lowest 40% of atoms held and Ni and Si outermost. In rev-vdW-DF2 its surface energy is 16% above that of the lowest face that was tried, (111), at chemical potentials midway between those of the film's equilibria with its two neighbouring solids. In rev-vdW-DF2's tests of this slab with Cl, CO and an adatom, a finer k-mesh than the energies' moved an energy of adsorption by up to 0.01 eV (0.9%), a wider cell (where the site was the same) by 0.05 eV (3.9%), and more held layers by 0.03 eV (2.3%), where the percentages are of those energies' mean size. Large adsorbates in the wide cell also shift the top atoms sideways, by up to 0.5 Å, which those tests don't cover. ", "method": "Plane-wave PAW DFT in our DFT code. rev-vdW-DF2 made the structures and vibrations, from starts that learned potentials proposed, and r²SCAN+rVV10, optB88-vdW and RPBE are single points on those structures. optB88-vdW is close kin to rev-vdW-DF2, so their agreement shows little, and RPBE has no dispersion, so it binds large fragments too weakly. A star marks what is adsorbed. Each fragment is alone in its cell on a clean face, where a film that grows is crowded and rough. Energies are electronic, with no zero-point energy unless they say so. The slab is Ni60Si60, with its lowest 48 atoms held, in a cell of 1.73 nm² by 27.5 Å, with a dipole correction. Its k-mesh is 2×2 shifted for structures and 3×3 shifted for energies, which are extrapolated from a Gaussian smearing of 0.2 eV. Each energy had a search for lower electronic states. rev-vdW-DF2's also tested for a magnet, and the other methods have spin only where it found one. Wavenumbers are with the slab held still, so by the reduced mass the stretch of a bond to one of its atoms is too low, by up to about half where that atom is much the lighter. Reactants and products are each at their lowest found, and apart, from runs that aren't among those timed here. For a metal complex that any cycle doses, a whole silane, H2, O2, O3 and N2O, that is only among the forms in which it lands from the gas. Free molecules and solids were relaxed in rev-vdW-DF2 too, in cells and meshes of their own, and each method has one cutoff for them and the slab. Atoms count as bonded within 1.22 times the sum of their covalent radii plus 0.1 Å, and hollows of different stacking aren't told apart.", "search": "The learned potential PET-MAD began 32 scans, and refined the lowest, which it also tried at 24 other places. Another learned potential climbed from 32 copies of the lowest tops. DFT tried 4 of the lowest paths, and a lower one may exist. Moves between sites and conformers are taken to be faster than the step. One calculator jumped between all these structures, which is the likely cause of any warning on its trajectory's energy.", "known_errors": ["Against 15 barriers of small molecules on Ru, Rh, Ir and NiAl, derived from measurements (three are those of functionals that match molecular beams, one of them RPBE), the mean absolute error was 0.41 eV (46% of the mean size) in rev-vdW-DF2, 0.50 (55%) in r²SCAN+rVV10, 0.35 (39%) in optB88-vdW and 0.16 (18%) in RPBE. On average rev-vdW-DF2 put the 7 from the gas 0.56 eV (77%) too low, the 5 splittings on the surface 0.29 eV (31%) too low and the 3 recombinations 0.28 eV (22%) too high. In rev-vdW-DF2, 29 differences between them of over 0.2 eV (0.87 on average) were 58% off, and 86% had the right sign. So rev-vdW-DF2 missed our pass mark (0.2 eV and 25%, with differences under 50% off and 85% right in sign). RPBE met it. Trends between faces are barely tested. No measured case had a halogen, a precursor or a large ligand, or was on Mo or a silicide.", "In all 26 whole reactions that were checked against tabulated enthalpies (of metal halides, carbonyls and RuO₄), all four methods put the way from the gaseous precursor to the film too far uphill, by a mean 1.6 to 1.9 eV a molecule (47% to 57% of the mean size). Their spread doesn't show this error, and how it's shared among the steps is unknown.", "A random 162 steps were searched again on PET-MAD alone, about three times as hard and from another seed. In rev-vdW-DF2 its top was over 0.1 eV lower (about 14% of a typical barrier) in 24, and that much higher in 11. Only 10 of the lower ones were converged saddles that lead to the products, and those were at most 0.5 eV lower.", "As a test of the program alone, VASP made r²SCAN+rVV10 single points on the same structures for 1099 steps of smaller fragments without spin. Its barriers differed from our DFT code's by a mean 0.004 eV (0.6% of their mean size), and by at most 0.03."], "outcome": "The top is a saddle that was converged on DFT's forces, with a negative curvature along its mode. DFT relaxations from its two sides gave the structures before and after it. Those could stop at 0.05 eV/Å, so either may be a shelf and no true minimum.", "top_above_the_reactants_eV": {"rev-vdW-DF2": 0.95, "r²SCAN+rVV10": 1.1, "optB88-vdW": 1.07}, "top_above_the_free_molecule_eV": {"rev-vdW-DF2": -2.02, "r²SCAN+rVV10": -1.48, "optB88-vdW": -1.98, "signs": "agree"}, "rates": {"about": "By transition-state theory, at kT/h over the highest in free energy of the top and the two sides, with no tunnelling, diffusion or count of equivalent paths. Where two fragments meet, a constant is per site, and is to be multiplied by both coverages. The adsorbate's atoms vibrate harmonically on a rigid slab, with imaginary modes and those under 50 cm⁻¹ raised to that, which understates the entropy of what is loosely bound.", "°C": [200, 300, 400], "forward": {"rev-vdW-DF2_zero_point_change_to_the_top_eV": -0.11, "rev-vdW-DF2_prefactor_over_the_top_at_300_°C_per_s": "2.1e+14", "log10_rate_constant_per_s": {"rev-vdW-DF2": [5.2, 6.9, 8.1], "r²SCAN+rVV10": [3.6, 5.6, 7.0], "optB88-vdW": [4.0, 5.9, 7.2], "RPBE": [12.4, 12.5, 12.7], "range": [8.8, 6.9, 5.7], "range_without_RPBE": [1.6, 1.3, 1.1]}}, "from_the_gas": {"about": "Of an ideal gas that is trapped at every collision, and then either leaves or takes this step, on 15 sites a nm².", "collisions_per_site_and_s_at_10_Pa": [5200.0, 4700.0, 4300.0], "log10_chance_per_collision": {"rev-vdW-DF2": [0.0, 0.0, 0.0], "r²SCAN+rVV10": [0.0, 0.0, 0.0], "optB88-vdW": [0.0, 0.0, 0.0], "RPBE": [0.0, 0.0, 0.0], "range": [0.0, 0.0, 0.0], "range_without_RPBE": [0.0, 0.0, 0.0]}}}, "in_rev-vdW-DF2": {"apart": {"Ni(tmeda)Cl2*": "Ni to 2 Si; Cl to 1 Ni (×2)", "NiCl2*": "Ni to 4 Ni and 3 Si; Cl to 1 Si; Cl to 2 Ni", "tmeda*": "N to 1 Si (×2)"}, "along_the_path": {"before": {"eV_against_the_top_on_the_structures_mesh": -0.99, "parting_Ni1–N17_Å": 2.28, "bonded": "Ni to 2 Si; Cl to 1 Ni (×2)"}, "top": {"eV_against_the_top_on_the_structures_mesh": 0.0, "parting_Ni1–N17_Å": 3.16, "bonded": "Ni to 1 Ni and 2 Si; Cl to 1 Ni (×2)"}, "after": {"eV_against_the_top_on_the_structures_mesh": -0.79, "parting_Ni1–N17_Å": 3.55, "bonded": "Ni to 3 Ni and 3 Si; Cl to 2 Ni; Cl to 1 Ni"}}, "at_the_top": {"bonds_to_the_slab_Å": {"Ni1–Si(s)": [2.23, 2.29], "Ni1–Ni(s)": [2.74], "Cl26–Ni(s)": [2.35], "Cl27–Ni(s)": [2.29]}, "own_bonds_Å": {"C2–N6": 1.46, "N6–C7": 1.46, "N6–C11": 1.46, "C11–C14": 1.53, "C14–N17": 1.47, "N17–C18": 1.46, "N17–C22": 1.46, "Ni1–Cl26": 2.34, "Ni1–Cl27": 2.28}, "bader_charge_e": -0.79, "bader_charges_e": {"Ni1": 0.18, "N6": -0.94, "C11": 0.35, "C14": 0.32, "N17": -0.93, "C18": 0.32, "C22": 0.32, "Cl26": -0.49, "Cl27": -0.54}, "work_function_eV": {"clean": 5.02, "with_it": 4.67}, "d_band_centre_of_the_bonded_atoms_when_clean_eV": -1.94, "largest_move_of_a_slab_atom_Å": 0.51, "wavenumbers_cm-1": "59i 32 35 47 59 66 75 90 109 115 123 130 141 168 170 207 215 235 249 254 269 277 283 314 347 384 389 442 447 550 768 787 910 949 1008 1019 1025 1032 1066 1076 1082 1125 1126 1142 1207 1230 1248 1285 1296 1340 1367 1382 1392 1400 1412 1419 1421 1428 1429 1431 1437 1441 1446 1446 1454 2779 2803 2811 2816 2821 2834 2924 2934 2969 2973 2983 2988 3001 3021 3026 3031", "structure_Å": "Ni1 0.00 0.00 1.04; C2 -1.42 -1.84 4.85; H3 -2.43 -1.82 4.41; H4 -0.85 -2.64 4.35; H5 -1.51 -2.10 5.93; N6 -0.78 -0.55 4.63; C7 -1.56 0.50 5.26; H8 -1.11 1.48 5.10; H9 -1.66 0.34 6.36; H10 -2.57 0.52 4.82; C11 0.60 -0.57 5.11; H12 1.05 -1.53 4.82; H13 0.63 -0.55 6.23; C14 1.47 0.59 4.60; H15 0.85 1.49 4.50; H16 2.24 0.82 5.38; N17 2.15 0.38 3.32; C18 2.76 1.63 2.89; H19 3.49 2.02 3.64; H20 1.98 2.39 2.73; H21 3.31 1.47 1.94; C22 3.16 -0.67 3.41; H23 3.68 -0.77 2.44; H24 3.93 -0.43 4.18; H25 2.71 -1.64 3.64; Cl26 0.35 -2.15 1.90; Cl27 -0.84 1.76 2.21; Ni(s) -0.08 -1.05 -1.49; Si(s) -1.92 -0.69 0.00; Si(s) 1.84 -0.63 -0.06; Ni(s) 1.67 -2.89 0.09; Ni(s) -0.75 2.81 0.17"}}, "notes": ["Whatever has over nine atoms other than H is in a wider cell than the rest. Each energy is taken against its own cell's clean slab.", "Past the top further bonds part, to give NiCl* + tmeda* + Cl*, so the path doesn't end at the equation's products, and any backward rate follows only from detailed balance."], "doubts": ["Some of these results are doubtful; see the notes after them."], "notes_on_the_results": {"doubts": ["The top moves distant atoms of the slab by up to 0.44 Å, so its energy may include a change of the face itself.", "Each method takes the free molecule at its own lowest spin, with 0 unpaired electrons in rev-vdW-DF2, but 2 in r²SCAN+rVV10 and 2 in RPBE. On the surface they all began from rev-vdW-DF2's spin, so one that favours another may bind it too weakly, by up to several tenths of an eV.", "On PET-MAD the molecule broke as it landed in 37 of 112 tries, so it probably also has a faster way to split than this one."]}, "run_times": ["a search for a fragment's poses with the learned potential PET-MAD (147 atoms): 2,818 s on 16 vCPUs (AMD EPYC).", "a search for a step's saddles with the learned potential PET-MAD (147 atoms): 2,326 s on 16 vCPUs (Intel Xeon).", "rev-vdW-DF2 search for a saddle and its ends in our DFT code, with the learned potential PET-MAD choosing the steps, 2 runs (147 atoms): 1,771 to 8,633 s each on 16 vCPUs (AMD EPYC).", "rev-vdW-DF2 relaxation of a slab in our DFT code (120 atoms): 128 s on 16 vCPUs (Intel Xeon).", "rev-vdW-DF2 single point on a slab in our DFT code, with a search for lower electronic states, 3 runs (120 to 147 atoms): 47 to 2,034 s each on 16 vCPUs (AMD EPYC, Intel Xeon).", "r²SCAN+rVV10 single point on a slab in our DFT code, with a search for lower electronic states, 2 runs (120 to 147 atoms): 1,125 to 1,184 s each on 16 vCPUs (Intel Xeon).", "optB88-vdW single point on a slab in our DFT code, with a search for lower electronic states, 2 runs (120 to 147 atoms): 124 to 152 s each on 16 vCPUs (AMD EPYC, Intel Xeon).", "RPBE single point on a slab in our DFT code, with a search for lower electronic states, 2 runs (120 to 147 atoms): 61 to 104 s each on 16 vCPUs (AMD EPYC).", "searches for saddles and their ends with a learned potential, and not DFT (147 atoms): 36 s on one shared H100.", "rev-vdW-DF2 force constants of an adsorbate by finite differences in our DFT code, 5 runs (147 atoms): 1,231 to 5,502 s each on 16 vCPUs (AMD EPYC, Intel Xeon)."]}